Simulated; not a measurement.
{"formula": "Sr2LaCu2GaO7", "space_group": "Ima2", "property": "a calculation that gave no result", "of": {"calculation": "magnetocrystalline anisotropy", "settings": {"functional": "r2SCAN", "self-consistent": false}}, "method": {"name": "magnetocrystalline anisotropy, for the crystal as relaxed in r²SCAN", "program": "dft"}, "notes": ["The remaining notes are on the crystal's structure and ground state.", "r²SCAN can choose the wrong magnetic order, or give one to a crystal that really has none."], "caution": "The crystal's structure or ground state is in some doubt; see the notes after the results.", "structure": {"cell": {"a": 23.096, "b": 5.567, "c": 5.449}, "sites": [["Sr", "8c", 0.1532, 0.018, 0], ["La", "4a", 0, 0, 0.0037], ["Cu", "8c", 0.078, 0.5012, 0.0041], ["Ga", "4b", 0.25, 0.5708, 0.9653], ["O", "4b", 0.25, 0.6261, 0.6215], ["O", "8c", 0.0679, 0.2481, 0.2527], ["O", "8c", 0.0709, 0.7502, 0.7546], ["O", "8c", 0.1777, 0.0478, 0.5289]], "relaxed_in": "r²SCAN", "starting_structure": "a calculated one from the Materials Project"}, "ground_state": {"method": "r²SCAN", "program": "dft", "energy_above_hull_meV_per_atom": 0, "magnetic_order": "antiferromagnetic"}, "notes_on_the_results": {"notes": ["The anisotropy is not settled, since the spins' response to spin–orbit coupling could not be solved in second variation. Self-consistent runs, which don't need that response, weren't made.", "The remaining notes are on the crystal's structure and ground state.", "Without a U, the gap in r²SCAN of a compound with moments on an open d shell can be several times too narrow."]}, "run_times": {"this_calculation": ["r²SCAN single point with force-theorem magnetic anisotropy, stopped by an error (26 atoms, 64 k-points, spin-polarised): 2.5 min on 16 vCPUs (AMD EPYC).", "r²SCAN single point (26 atoms, 64 k-points, spin-polarised): 64 s on 16 vCPUs (AMD EPYC).", "pymatgen, Ewald sums of magnetic dipoles: 1 s on 4 vCPUs (AMD EPYC).", "Together these used 57 vCPU-minutes."]}}